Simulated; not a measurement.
{"formula": "ZrMnGe", "space_group": "P-62m", "property": "relaxed structure and formation energy", "method": {"name": "r²SCAN", "program": "dft", "known_error": "On magnetic metals in our tests, it missed measured formation enthalpies by 0.08 eV per atom and volumes by 2% on average. Its competing phases and elements may have used any of our builds. Put on one zero, their energies agreed within 0.13 meV per atom in nine of ten, but about one magnetic run in fifty ended in another state."}, "notes": ["The hull is built from a list of measured and predicted phases of these elements, in the same method. Most of those were relaxed by a learned potential and then loosely by DFT, which in a few left the potential's cell as it was.", "In our tests the cohesive energies of 22 transition metals missed by 0.4 eV per atom on average, and a compound carries its elements' errors in proportion.", "The states at the Fermi level are averaged over about 0.1 eV.", "A label such as Ge1 counts that element's sites, in the structure's order.", "The formation energy is relative to ω-Zr (lower in r²SCAN than its usual form), antiferromagnetic δ-Mn (lower in r²SCAN than its usual form) and diamond Ge.", "r²SCAN can give a metal moments that are too large, or that the real one lacks, and can choose the wrong order.", "r²SCAN's large moments on Mn made several metals' volumes over 5% too large in our tests."], "values": {"formation_energy_eV_per_atom": -0.711, "energy_above_hull_meV_per_atom": 0, "cohesive_energy_eV_per_atom": 4.98, "band_gap_eV": 0.0, "states_at_fermi_level_per_eV_per_atom": 0.34, "unenhanced_sommerfeld_coefficient_mJ_per_K2_per_mol_of_atoms": 0.81, "density_g_per_cm3": 7.05, "volume_Å3_per_atom": 17.17, "magnetic_order": "ferromagnetic", "kind_of_order_is_decided_in_this_method": true, "net_moment_μB_per_formula_unit": 2.87, "dimensions_of_bonding": 3, "is_polar": false, "nearest_neighbours_Å": {"Mn–Ge": 2.55, "Zr–Ge": 2.81}, "neighbours": {"Zr": "5 Ge (4 at 2.81 and 1 at 2.82 Å), 6 Mn (2 at 3.01 and 4 at 3.11 Å) and 4 Zr at 3.58 Å", "Mn": "4 Ge (2 at 2.55 and 2 at 2.62 Å), 2 Mn at 2.94 Å and 6 Zr (2 at 3.01 and 4 at 3.11 Å)", "Ge1": "6 Mn at 2.55 Å and 3 Zr at 2.82 Å", "Ge2": "3 Mn at 2.62 Å and 6 Zr at 2.81 Å"}, "shortest_distances_of_other_pairs_Å": {"Ge–Ge": 3.81}, "lowest_mixture_of_other_formulas": [{"formula": "Zr3Mn4Ge4", "space_group": "Immm", "share_of_atoms": 0.458, "formation_energy_eV_per_atom": -0.569, "structure_is_from": "Alexandria"}, {"formula": "Zr5Ge4", "space_group": "P4_12_12", "share_of_atoms": 0.375, "formation_energy_eV_per_atom": -0.921, "structure_is_from": "the Materials Project"}, {"formula": "Mn", "share_of_atoms": 0.167}], "energy_above_that_mixture_meV_per_atom": -105}, "structure": {"cell": {"a": 6.839, "c": 3.815}, "sites": [["Zr", "3f", 0.4117, 0, 0], ["Mn", "3g", 0.7515, 0, 0.5], ["Ge", "1a", 0, 0, 0], ["Ge", "2d", "1/3", "2/3", 0.5]], "relaxed_in": "r²SCAN", "before_relaxation": {"source": "a calculated one from the Open Quantum Materials Database", "space_group": "P-62m", "cell": {"a": 6.803, "c": 3.538}, "sites": [["Zr", "3f", 0.4073, 0, 0], ["Mn", "3g", 0.7522, 0, 0.5], ["Ge", "1a", 0, 0, 0], ["Ge", "2d", "1/3", "2/3", 0.5]]}}, "notes_on_the_results": {"notes": ["DFT reaches this structure both by itself and after a learned potential has taken the relaxation's first steps. No distortion of lower symmetry was looked for, except any that an order of spins or orbitals brings, so the crystal may be unstable against one.", "Another structure of this formula, one from the Materials Project in space group Pnma, lies 6 meV per atom above the crystal.", "The relaxed crystal is itself among the listed phases, one built by analogy with a form of HfMnGe."]}, "run_times": {"relaxation_and_ground_state": ["The learned potential PET-OMat, first guess at the structure, which DFT may not use (9 atoms): 8 s on 4 vCPUs (AMD EPYC).", "r²SCAN single point, 2 runs (9 atoms, spin-polarised): 13 s (96 k-points) and 30 s (360 k-points, light settings) on 4 vCPUs (AMD EPYC).", "r²SCAN relaxation, 3 runs (spin-polarised): from 19 s (18 atoms, 120 k-points, 5 steps) to 55 s (18 atoms, 128 k-points, 5 steps) on 16 vCPUs, summing to 95 s.", "r²SCAN relaxation, 2 runs (9 atoms, spin-polarised): 8 s (112 k-points, 2 steps) and 16 s (128 k-points, 6 steps) on 4 vCPUs (AMD EPYC).", "r²SCAN single point, 8 runs (9 atoms, spin-polarised): from 7 s (112 k-points) to 24 s (832 k-points) on 4 vCPUs (AMD EPYC), summing to 1.9 min.", "r²SCAN single point, 12 runs (spin-polarised): from 9 s (18 atoms, 180 k-points, light settings) to 46 s (36 atoms, 108 k-points, light settings) on 16 vCPUs, summing to 4.2 min.", "r²SCAN single point with band energies (9 atoms, 832 k-points, bands at 144 k-points, spin-polarised): 21 s on 16 vCPUs (Intel Xeon).", "Together these used 1.9 vCPU-hours."]}}